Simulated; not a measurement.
{"formula": "Mg2C3", "space_group": "C2/m", "property": "point defect", "of": {"defect": "B on C's site", "site": ["C", "2a", 0, 0, 0]}, "method": {"name": "r²SCAN supercell at one k-point, searched from several starting structures in PBEsol, corrected for its size, and set against HSE06's band edges", "program": "VASP 6.6.1, with our DFT code for the band edges and the permittivity, and pydefect 0.10.1 for the correction", "known_error": "Twenty-four acceptors' levels were 0.26 eV from measured ones on average, and mostly too deep; formation energies were 0.5 eV off for Schottky and Frenkel pairs, nearly all in halides, and a like calculation of neutral oxygen vacancies was 0.8 eV off."}, "notes": ["Only the nearest neighbours are listed, so longer bonds may be left out.", "The remaining notes are on the crystal's structure and ground state.", "The gap in r²SCAN is typically 20 to 30% too narrow, by our tests."], "caution": "Some of these results are doubtful; see the notes after them.", "structure": {"cell": {"a": 4.773, "b": 4.678, "c": 5.012, "beta": 104.31}, "sites": [["Mg", "4i", 0.3083, 0, 0.6984], ["C", "2a", 0, 0, 0], ["C", "4i", 0.1957, 0, 0.2386]], "relaxed_in": "r²SCAN", "starting_structure": "a calculated one from the Materials Cloud three-dimensional crystals database, as copied in the data set Massive Atomic Diversity"}, "values": {"host_band_gap_eV": 2.3, "stable_charges": [0, -1], "further_charges_may_be_stable": true, "transition_levels": [{"charges": "0/-1", "above_valence_band_eV": null, "below_conduction_band_eV": null}], "formation_energy_with_fermi_level_at_valence_band_top_eV": {"0": null, "-1": 1.37}, "formation_energy_with_fermi_level_in_mid_gap_eV": 0.22, "growth_for_these_energies": {"favours_the_defect": "most", "chemical_potentials_from_elements_at_0_K_eV": {"B": -0.57, "C": 0.0}, "in_equilibrium_with": ["the phases into which the crystal would decompose, in its place", "elemental Mg", "solid MgB₂C₂ from the Materials Project"]}}, "ground_state": {"method": "r²SCAN", "program": "our DFT code", "energy_above_hull_meV_per_atom": 112, "magnetic_order": "none"}, "notes_on_the_results": {"notes": ["Charges from +1 to −1 were calculated, in a supercell of 80 atoms whose images lie 9.6 Å apart. There, at one mean-value k-point, away from Γ, VASP relaxed eight defect structures with PBEsol, and then, with r²SCAN, the best at each charge that the defect held. A relaxation stops, often at its first step in the second functional, once it is predicted to gain under 4 meV more in the first or 8 meV in the second, and that gain is counted. One that runs out of steps may have up to 50 meV left. The size correction (after Kumagai and Oba) uses a static permittivity of 13 to 20 by axis. Of two sites it is on the one that is lowest at a charge of −1, by 1.11 eV in PBEsol. Its other charges were started only there, and on another site its levels may differ.", "Aligned by the mean electrostatic potential, HSE06's valence-band top lies 0.40 eV below r²SCAN's, and its conduction-band bottom 0.03 eV above r²SCAN's, whose gap is 1.87 eV with the supercell's settings. Unless it is said below, a deep level stays put while those edges move, so its depth changes by that edge's shift.", "The level (0/−1) isn't settled: at a charge of 0, the search for a trapped hole found only one that has at most a quarter of its orbital on any one atom, and whose depth this method can't give. Such a carrier can still be a small polaron that one atom shares with its neighbours. By r²SCAN or r²SCAN+rVV10, with the self-interaction taken out, most that we examined had over two thirds of their orbital on seven atoms. It isn't known whether the defect can turn positive.", "At a charge of −1, it has 2 C at 1.43 Å, where C had 2 C at 1.32 Å.", "These energies put the crystal 112 meV per atom above its competing phases of other formulas, so it is taken as level with them, which narrows the chemical potentials' range or fixes them.", "These further numbers aren't settled. A state at a charge of 0 isn't counted, since a carrier might trap itself more deeply. If it is counted, then by r²SCAN's own states, at +1, 0 and −1, (0/−1) lies 0.47 eV above the valence-band top. At a charge of 0 the search for a trapped hole found one that is bound by 0.39 eV, but only 23% of it lies on its leading atom. The distortion that traps the hole costs 0.38 eV, so that its light would peak at 1.54 eV.", "These numbers aren't settled, and are only for information. With the Fermi level at the valence-band top, the formation energy came out at 1.29 eV or less at a charge of 0. A bound isn't a run's energy, but that of the next charge with a weakly bound carrier added.", "With the Fermi level less than 0.93 eV below the conduction-band bottom its energy is below zero, so it would form until it had pushed the Fermi level back. No growth is in equilibrium with so unstable a crystal. Its own atoms' chemical potentials are on average 0.11 eV higher than those that are used, and one element's may be several times that, which would shift the formation energies, but not the levels.", "The remaining notes are on the crystal's structure and ground state.", "Another structure of this formula, one from the Materials Project in space group Pnnm, lies 53 meV per atom below the crystal."]}, "run_times": {"this_property": ["Our DFT code, r²SCAN single point (5 atoms, 192 k-points): 5 s on 4 vCPUs (AMD EPYC).", "Our DFT code, HSE06 single point with band energies (5 atoms, 192 k-points, bands at 5 k-points): 20 s on 16 vCPUs (AMD EPYC).", "Our DFT code, r²SCAN single point with band energies (5 atoms, 405 k-points, bands at 4 k-points): 7 s on 4 vCPUs (AMD EPYC).", "Our DFT code, r²SCAN DFPT Γ-point phonons, permittivity and Born charges with their ground state (5 atoms, 288 k-points, further k-points of its own for the field's response): 14 s on 16 vCPUs (AMD EPYC).", "pydefect, finite-size charge corrections, 19 runs: 2 to 7 s each on 4 vCPUs (AMD EPYC), summing to 67 s.", "Its runs, timed or not, include those on the perfect crystal, and any on an element, but not those behind its hull of competing phases."]}}